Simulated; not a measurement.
{"formula": "Hf5P6", "space_group": "C2/m", "property": "electric field gradients and quadrupole couplings", "method": {"name": "r²SCAN", "program": "dft", "known_error": "In our tests on 74 crystals, 83 quadrupole couplings of various elements lay typically 10% from the measured ones, and within 25% four times in five, though small ones can be far off."}, "notes": ["The gradients are for atoms at rest. Vzz is the tensor's principal value of largest size. A coupling is the size of eQVzz/h, for the isotope's tabulated quadrupole moment Q (Stone, IAEA, INDC(NDS)-0833, 2021). A site's number counts its element's sites in the structure's order.", "Spin–orbit coupling is left out, which can move the gradients at and beside Hf. In our tests it moved some heavy elements' by next to nothing, and Bi's in Bi₂Se₃ by over half."], "caution": "Some of these results are doubtful; see the notes after them.", "structure": {"cell": {"a": 6.372, "b": 11.036, "c": 6.376, "beta": 109.47}, "sites": [["Hf", "2a", 0, 0, 0], ["Hf", "4g", 0, 0.3346, 0], ["Hf", "4h", 0, 0.1661, 0.5], ["P", "4i", 0.2543, 0, 0.7452], ["P", "8j", 0.2463, 0.3361, 0.7465]], "relaxed_in": "r²SCAN", "starting_structure": "a calculated one from the Alexandria database"}, "values": {"sites": {"Hf1": {"Vzz_1e21_V_per_m2": 6.51, "asymmetry": 0.55, "Vzz_axis": "along b", "isotope": "177Hf", "quadrupole_coupling_size_MHz": 530, "highest_NQR_line_MHz": 110}, "Hf2": {"Vzz_1e21_V_per_m2": 4.41, "asymmetry": 0.03, "Vzz_axis": "at 71° to its shortest bond (to P)", "isotope": "177Hf", "quadrupole_coupling_size_MHz": 359, "highest_NQR_line_MHz": 77.0}, "Hf3": {"Vzz_1e21_V_per_m2": 4.06, "asymmetry": 0.14, "Vzz_axis": "at 57° to its shortest bond (to P)", "isotope": "177Hf", "quadrupole_coupling_size_MHz": 331, "highest_NQR_line_MHz": 70.7}, "P1": {"Vzz_1e21_V_per_m2": 1.54, "asymmetry": 0.26}, "P2": {"Vzz_1e21_V_per_m2": 1.36, "asymmetry": 0.16}}}, "ground_state": {"method": "r²SCAN", "program": "dft", "energy_above_hull_meV_per_atom": 25, "magnetic_order": "none"}, "notes_on_the_results": {"notes": ["At P1 and P2, a coarser mesh of k-points may change the gradient by up to a quarter, or by 0.04 × 10²¹ V/m² where it is small."]}, "run_times": {"this_property": ["r²SCAN single point with electric field gradients, 2 runs (11 atoms): 15 s (8×8×8 k-mesh) and 30 s (864 k-points) on 16 vCPUs (AMD EPYC)."]}}